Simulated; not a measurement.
{"formula": "NaSr4Sb3O12", "space_group": "P2_1/c", "property": "phonon spectrum", "method": {"name": "harmonic phonons by finite displacements in r²SCAN", "program": "The DFT code for the forces and phonopy 4.13 for the interpolation, with our own scripts for the force constants and sums", "known_error": "In our tests of r²SCAN on insulators without moments, the highest optical frequency at Γ, without any longitudinal shift, was typically 1.3% from the measured one (91 crystals) and the entropy at 298 K 1.2% (62), with nine in ten within about 6 and 4%, but one soft polar mode was 30% too low."}, "notes": ["The force constants are from frozen waves at 8 distinct wavevectors, on a superlattice that is at least 16 Å across.", "The LO–TO splitting is from Born charges and ε∞ found by perturbation theory with r²SCAN.", "The optical frequencies at Γ are without the shift of the longitudinal modes.", "The sums over the modes are given whether or not the crystal survives to each temperature, and leave out anharmonicity and thermal expansion.", "An instability between the calculated wavevectors could be missed, as could a weak one to a uniform strain.", "The Debye temperature is that of a Debye spectrum with the same mean frequency, and can lie far from the usual one, which rests on the sound waves.", "The dispersion's lines are in the reciprocal axes of the conventional cell, and run from Γ up to the wave that doubles the primitive cell. A point with * is interpolated, which is least sure for the lowest branches, and can make a real mode imaginary. At ζ = 0 the longitudinal modes have their shift for that direction. Only the lowest and the highest modes are listed, and … stands for the rest.", "Wavevectors q are in the reciprocal axes of the conventional cell.", "The values leave out spin–orbit coupling.", "The remaining notes are on the crystal's structure and ground state.", "The gap in r²SCAN is typically 20 to 30% too narrow, by our tests."], "values": {"has_imaginary_modes": false, "highest_frequency_cm-1": 798, "optical_frequencies_at_gamma_cm-1": [50, 77, 78, 88, 90, 91, 93, 96, 102, 108, 111, 111, 112, 113, 118, 121, 123, 124, 126, 130, 131, 136, 138, 140, 141, 142, 149, 150, 150, 153, 154, 161, 168, 169, 169, 174, 184, 189, 198, 210, 210, 212, 214, 220, 228, 228, 229, 234, 237, 240, 241, 241, 242, 250, 253, 254, 258, 261, 267, 268, 271, 277, 279, 289, 292, 299, 307, 321, 322, 326, 327, 332, 336, 339, 339, 348, 361, 361, 371, 375, 383, 386, 388, 390, 403, 406, 416, 432, 440, 448, 452, 457, 464, 491, 545, 549, 551, 553, 560, 560, 563, 564, 582, 585, 661, 729, 733, 734, 736, 743, 747, 755, 759, 760, 761, 766, 767], "highest_longitudinal_frequency_at_gamma_cm-1": 791, "frequencies_at_zone_boundary_cm-1": {"q = (0, 0, 1/2)": [50, 50, 64, 64, 82, 82, 92, 92, 95, 95, 102, 102, 105, 105, 110, 110, 116, 116, 118, 118, 122, 122, 132, 132, 135, 135, 140, 140, 154, 154, 157, 157, 163, 163, 172, 172, 176, 176, 186, 186, 188, 188, 195, 195, 203, 203, 219, 219, 227, 227, 238, 238, 246, 246, 253, 253, 257, 257, 267, 267, 272, 272, 278, 278, 283, 283, 287, 287, 303, 303, 315, 315, 337, 337, 338, 338, 343, 343, 351, 351, 366, 366, 374, 374, 390, 390, 402, 402, 426, 426, 442, 442, 451, 451, 458, 458, 513, 513, 559, 559, 561, 561, 570, 570, 576, 576, 627, 627, 734, 734, 737, 737, 741, 741, 758, 758, 764, 764, 780, 780], "q = (1/2, 0, 1/2)": [55, 55, 64, 64, 80, 80, 90, 90, 95, 95, 104, 104, 106, 106, 110, 110, 114, 114, 119, 119, 123, 123, 128, 128, 138, 138, 142, 142, 150, 150, 154, 154, 163, 163, 170, 170, 180, 180, 186, 186, 193, 193, 199, 199, 203, 203, 222, 222, 228, 228, 232, 232, 237, 237, 242, 242, 253, 253, 260, 260, 264, 264, 278, 278, 292, 292, 300, 300, 318, 318, 325, 325, 331, 331, 334, 334, 342, 342, 348, 348, 369, 369, 374, 374, 386, 386, 400, 400, 425, 425, 445, 445, 451, 451, 457, 457, 515, 515, 554, 554, 560, 560, 570, 570, 579, 579, 628, 628, 734, 734, 736, 736, 741, 741, 761, 761, 764, 764, 778, 778], "q = (0, 1/2, 0)": [58, 58, 65, 65, 79, 79, 89, 89, 94, 94, 101, 101, 105, 105, 107, 107, 114, 114, 117, 117, 123, 123, 130, 130, 133, 133, 144, 144, 150, 150, 163, 163, 165, 165, 174, 174, 179, 179, 187, 187, 191, 191, 193, 193, 202, 202, 226, 226, 229, 229, 234, 234, 236, 236, 245, 245, 253, 253, 260, 260, 274, 274, 286, 286, 287, 287, 297, 297, 308, 308, 322, 322, 328, 328, 331, 331, 338, 338, 357, 357, 365, 365, 380, 380, 384, 384, 408, 408, 424, 424, 443, 443, 446, 446, 459, 459, 514, 514, 552, 552, 563, 563, 572, 572, 578, 578, 627, 627, 734, 734, 738, 738, 741, 741, 758, 758, 761, 761, 783, 783], "q = (0, 1/2, 1/2)": [68, 68, 78, 78, 79, 79, 80, 80, 93, 93, 99, 99, 104, 104, 105, 105, 113, 113, 122, 122, 123, 123, 134, 134, 140, 140, 152, 152, 162, 162, 162, 162, 168, 168, 169, 169, 171, 171, 185, 185, 186, 186, 205, 205, 206, 206, 217, 217, 218, 218, 232, 232, 240, 240, 253, 253, 267, 267, 268, 268, 272, 272, 282, 282, 293, 293, 296, 296, 302, 302, 308, 308, 329, 329, 330, 330, 346, 346, 351, 351, 366, 366, 376, 376, 387, 387, 400, 400, 432, 432, 437, 437, 452, 452, 453, 453, 522, 522, 532, 532, 561, 561, 582, 582, 601, 601, 605, 605, 737, 737, 739, 739, 742, 742, 750, 750, 759, 759, 791, 791], "q = (1/2, 1/2, 0)": [69, 69, 77, 77, 84, 84, 85, 85, 93, 93, 93, 93, 96, 96, 105, 105, 112, 112, 116, 116, 121, 121, 125, 125, 149, 149, 157, 157, 163, 163, 166, 166, 179, 179, 181, 181, 182, 182, 184, 184, 189, 189, 199, 199, 205, 205, 216, 216, 220, 220, 227, 227, 235, 235, 256, 256, 266, 266, 271, 271, 272, 272, 279, 279, 284, 284, 296, 296, 306, 306, 311, 311, 328, 328, 333, 333, 338, 338, 353, 353, 369, 369, 374, 374, 386, 386, 392, 392, 432, 432, 440, 440, 449, 449, 453, 453, 531, 531, 533, 533, 538, 538, 597, 597, 601, 601, 603, 603, 739, 739, 740, 740, 743, 743, 747, 747, 750, 750, 798, 798], "q = (1/2, 1/2, 1/2)": [73, 73, 74, 74, 80, 80, 85, 85, 94, 94, 99, 99, 100, 100, 105, 105, 116, 116, 121, 121, 122, 122, 132, 132, 140, 140, 151, 151, 156, 156, 162, 162, 165, 165, 174, 174, 174, 174, 185, 185, 194, 194, 200, 200, 211, 211, 218, 218, 221, 221, 228, 228, 235, 235, 241, 241, 261, 261, 270, 270, 273, 273, 287, 287, 292, 292, 295, 295, 307, 307, 315, 315, 327, 327, 330, 330, 348, 348, 354, 354, 365, 365, 370, 370, 386, 386, 398, 398, 436, 436, 436, 436, 451, 451, 452, 452, 521, 521, 537, 537, 555, 555, 583, 583, 603, 603, 605, 605, 738, 738, 738, 738, 742, 742, 748, 748, 762, 762, 790, 790], "q = (1/2, 0, 0)": [73, 74, 74, 78, 80, 81, 82, 89, 91, 94, 96, 99, 101, 105, 109, 111, 111, 112, 113, 117, 123, 126, 132, 137, 139, 141, 148, 150, 158, 161, 162, 163, 165, 167, 167, 173, 179, 183, 184, 187, 188, 192, 201, 203, 203, 209, 211, 219, 220, 220, 228, 237, 238, 239, 240, 254, 261, 262, 262, 269, 272, 278, 285, 286, 288, 288, 289, 292, 297, 310, 312, 320, 327, 328, 335, 336, 340, 345, 348, 356, 367, 370, 370, 387, 388, 388, 394, 405, 413, 420, 441, 446, 450, 450, 458, 461, 520, 525, 530, 534, 560, 560, 577, 583, 602, 603, 603, 608, 736, 737, 740, 740, 740, 741, 746, 747, 764, 765, 788, 789]}, "dispersion_cm-1": {"(ζ, 0, 0)": {"ζ = 0": [0, 0, 0, 50, 77, 78, 87, 90, 91, 94, 96, 102, 109, 111, 111, 112, 116, "…", 760, 761, 765, 767, 784], "ζ = 1/4*": [48, 49, 59, 70, 81, 82, 85, 90, 91, 97, 98, 101, 105, 106, 108, "…", 755, 764, 765, 777, 786], "ζ = 1/2": [73, 74, 74, 78, 80, 81, 82, 89, 91, 94, 96, 99, 101, 105, 109, "…", 747, 764, 765, 788, 789]}, "(0, ζ, 0)": {"ζ = 0": [0, 0, 0, 50, 78, 79, 87, 90, 91, 93, 96, 102, 108, 111, 112, 113, 113, "…", 759, 760, 762, 767, 791], "ζ = 1/4*": [34, 35, 55, 61, 77, 82, 85, 89, 90, 95, 98, 100, 105, 108, 110, "…", 756, 760, 760, 762, 774, 789], "ζ = 1/2": [58, 58, 65, 65, 79, 79, 89, 89, 94, 94, 101, 101, 105, 105, 107, 107, 114, 114, 117, 117, 123, 123, 130, 130, 133, 133, 144, 144, 150, 150, "…", 738, 738, 741, 741, 758, 758, 761, 761, 783, 783]}, "(0, 0, ζ)": {"ζ = 0": [0, 0, 0, 50, 77, 78, 87, 90, 91, 93, 96, 103, 108, 111, 111, 112, 114, "…", 760, 761, 765, 766, 786], "ζ = 1/4*": [30, 35, 54, 60, 78, 83, 84, 87, 92, 96, 97, 102, 106, 107, 109, "…", 760, 763, 765, 771, 785], "ζ = 1/2": [50, 50, 64, 64, 82, 82, 92, 92, 95, 95, 102, 102, 105, 105, 110, 110, 116, 116, 118, 118, 122, 122, 132, 132, 135, 135, 140, 140, 153, 153, "…", 737, 737, 741, 741, 758, 758, 764, 764, 780, 780]}}, "density_of_states": {"bin_width_cm-1": 40, "percent_of_modes": [0, 4, 12, 10, 10, 9, 8, 7, 7, 6, 3, 4, 1, 4, 4, 2, 0, 0, 8, 2]}, "mean_frequency_cm-1": 319, "mean_frequency_by_element_cm-1": {"Na": 268, "Sr": 131, "Sb": 234, "O": 406}, "debye_temperature_of_the_mean_frequency_K": 611, "widest_gap_cm-1": 68, "branch_groups": [{"branches": 96, "range_cm-1": [0, 466], "kinetic_energy_percent": {"O": 51, "Sr": 25, "Sb": 18}}, {"branches": 12, "range_cm-1": [491, 661], "kinetic_energy_percent": {"O": 99}}, {"branches": 12, "range_cm-1": [729, 798], "kinetic_energy_percent": {"O": 91}}], "zero_point_energy_meV_per_atom": 59.2, "vibrational_free_energy_meV_per_atom": {"50 K": 59, "100 K": 57, "200 K": 46, "298 K": 27, "600 K": -70, "1000 K": -254}, "vibrational_entropy_J_per_K_mol_atoms": {"50 K": 1.6, "100 K": 6.1, "200 K": 15.1, "298 K": 22.5, "600 K": 37.8, "1000 K": 50.0}, "isochoric_heat_capacity_J_per_K_mol_atoms": {"50 K": 3.7, "100 K": 9.5, "200 K": 16.6, "298 K": 20.0, "600 K": 23.4, "1000 K": 24.4}, "isochoric_specific_heat_at_298_K_J_per_g_K": 0.429, "mean_on_site_force_constant_N_per_m": {"Na": 103, "Sr": 109, "Sb": 573, "O": 193}, "rms_displacement_along_one_axis_at_298_K_Å": {"Na": 0.081, "Sr": 0.088, "Sb": 0.057, "O": 0.091}, "rms_displacement_along_one_axis_at_0_K_Å": {"Na": 0.054, "Sr": 0.042, "Sb": 0.029, "O": 0.059}, "rms_displacement_by_axis_at_298_K_Å": {"Na": {"a": 0.082, "b": 0.08, "c": 0.082}, "Sr": {"a": 0.091, "b": 0.087, "c": 0.088}, "Sb": {"a": 0.057, "b": 0.056, "c": 0.057}, "O": {"a": 0.092, "b": 0.091, "c": 0.089}}}, "structure": {"cell": {"a": 8.119, "b": 8.103, "c": 11.453, "beta": 134.83}, "sites": [["Na", "2a", 0, 0, 0], ["Sr", "4e", 0.0268, 0.246, 0.2617], ["Sr", "4e", 0.4618, 0.7454, 0.7262], ["Sb", "2b", 0.5, 0, 0], ["Sb", "2c", 0, 0, 0.5], ["Sb", "2d", 0.5, 0, 0.5], ["O", "4e", 0.015, 0.7282, 0.0391], ["O", "4e", 0.2144, 0.5352, 0.9643], ["O", "4e", 0.2393, 0.5353, 0.4667], ["O", "4e", 0.2844, 0.0373, 0.7498], ["O", "4e", 0.3039, 0.0339, 0.2721], ["O", "4e", 0.4863, 0.2499, 0.0288]], "relaxed_in": "r²SCAN", "starting_structure": "a calculated one from the Materials Project"}, "ground_state": {"method": "r²SCAN", "program": "dft", "energy_above_hull_meV_per_atom": 15, "magnetic_order": "none"}, "notes_on_the_results": {"notes": ["The zone's boundary is listed only where a wave doubles the cell. The softest mode there has 56% of its kinetic energy on Sr, 26% on Sb and 17% on O, and moves the atoms mostly along a. Sr moves furthest."]}, "run_times": {"this_property": ["r²SCAN single point, 285 runs: from 10 s (40 atoms, 32 k-points) to 2.9 min (80 atoms, 16 k-points) on 16 vCPUs, summing to 4.0 h.", "r²SCAN DFPT permittivity and Born charges with their ground state (40 atoms, 3×3×3 k-mesh, further k-points of its own for the field's response): 26 s on 16 vCPUs (AMD EPYC).", "phonopy, phonon spectrum and thermal properties from given force constants (40 atoms): 33 s on 4 vCPUs (Intel Xeon).", "phonopy, phonon density of states from given force constants (40 atoms): 6 s on 4 vCPUs (Intel Xeon).", "phonopy, phonon dispersion from given force constants (40 atoms): 3 s on 4 vCPUs (Intel Xeon).", "Together these used 64 vCPU-hours."]}}